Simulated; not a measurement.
{"formula": "Sc6PtSb2", "space_group": "P-62m", "property": "magnetic ground state among collinear orders", "method": {"name": "r²SCAN", "program": "dft", "known_error": "On metals with no moment on V to Ni or in an f shell in our tests, it told rightly whether a magnet has a net moment or is an antiferromagnet in 4 of 7, gave moments to 7 of 18 that have no magnetic order, and made weak magnets' moments several times too large. Its competing phases and elements may have used any of our builds. Put on one zero, their energies agreed within 0.13 meV per atom in nine of ten, but about one magnetic run in fifty ended in another state."}, "notes": ["The moments are spins alone, and a site's is that within a sphere whose radius is about 0.4 of its atom's shortest bond.", "A label such as Sc1 counts that element's sites, in the structure's order.", "The values with spin–orbit coupling rest on a further run, with no atom moved and the spins started along c. All the others leave it out.", "The polarisation is averaged over about 0.1 eV.", "r²SCAN can give a metal moments that are too large, or that the real one lacks, and can choose the wrong order."], "caution": "Some of these results are doubtful; see the notes after them.", "structure": {"cell": {"a": 7.725, "c": 3.93}, "sites": [["Sc", "3f", 0.3978, 0, 0], ["Sc", "3g", 0.7573, 0, 0.5], ["Pt", "1a", 0, 0, 0], ["Sb", "2d", "1/3", "2/3", 0.5]], "relaxed_in": "r²SCAN", "starting_structure": "a calculated one from the Open Quantum Materials Database"}, "values": {"magnetic_order": "ferromagnetic", "kind_of_order_is_decided_in_this_method": true, "net_moment_μB_per_formula_unit": 4.25, "magnetisation_T": 0.24, "site_moments_μB": {"Sc1": 0.45, "Sc2": 0.32, "Pt": 0.11, "Sb": -0.03}, "spin_polarisation_at_fermi_level_percent": 37, "with_spin_orbit": {"sizes_of_spin_moments_μB": {"Sc": {"from": 0.32, "to": 0.45}}, "net_spin_moment_μB_per_formula_unit": 4.24}, "without_it_on_the_same_k_points": {"sizes_of_spin_moments_μB": {"Sc": {"from": 0.32, "to": 0.45}}, "net_spin_moment_μB_per_formula_unit": 4.26}, "list_of_orders": [{"order": "parallel spins", "energy_meV_per_magnetic_atom": 0}, {"order": "spins opposed in 2/3 of the Sc2–Sc2 pairs at 5.17 Å (0.3 μB on only 2/3 of the Sc)", "energy_meV_per_magnetic_atom": 15.4}, {"order": "parallel spins (0.3 μB on only 1/6 of the Sc)", "energy_meV_per_magnetic_atom": 28}, {"order": "no moments", "energy_meV_per_magnetic_atom": 35}]}, "ground_state": {"method": "r²SCAN", "program": "dft", "energy_above_hull_meV_per_atom": 20}, "notes_on_the_results": {"notes": ["By their coarse meshes of k-points, the list's energies can be several meV off.", "This is the lowest state found from ten collinear starts. The list's distances and energies, per Sc, are from rougher runs with fewer k-points, on the structure relaxed from parallel spins. With the two compared states relaxed and with the full k-points, the best other state lies 14.0 meV per Sc higher."]}}